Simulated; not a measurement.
{"defect": "a dangling bond on Ga, backed by three N", "passivant": "SH", "place": "0.6 Å into the Al₀.₂₅Ga₀.₇₅N from interface 1, the metal face, (0001), of Al₀.₂₅Ga₀.₇₅N under SiO₂", "stack": "SiO₂ on the polar faces of Al₀.₂₅Ga₀.₇₅N", "series": ["one dangling bond's passivants (at H156, a dangling bond on Ga, backed by three N) in a stack of SiO₂ on the polar faces of Al₀.₂₅Ga₀.₇₅N, by the passivant"], "model": "The clean cell has 266 atoms and is 11.5 × 11.5 Å in the plane. It repeats 12 Å of Al₀.₂₅Ga₀.₇₅N and 13 Å of amorphous SiO₂, with no vacuum. In the plane the Al₀.₂₅Ga₀.₇₅N has r²SCAN's lattice constant of GaN (a = 3.184 Å). About a quarter of each plane's cations are Al, at random, but its band edges are an ordered alloy's. The film is one small, fully bonded network of about 2.3 g/cm³, which stands in for the glass. Interface 1 has nine Ga–O and three Al–O bonds to the film. Interface 2 has seven N–Si and four N–Ga bonds to the film, with four Ga atoms in the film beside it. Both faces' bonding was chosen by counting electrons, to fill every bond and to offset the crystal's polarisation. The cell has one threefold Al atom and three threefold O atoms. The cell began with the bonds of a model of SiO₂ on the polar faces of GaN. That is one of 48 networks that were annealed by switching bonds under a model of springs, with six H atoms on chosen sorts of site. The learned potential PET-MAD relaxed the lowest, and r²SCAN chose among eight for a low energy, a clean gap, a small field in the channel and a usual density. The cell was aged until 47 anneals and pushes with PET-MAD proposed nothing that r²SCAN put 0.01 eV lower. r²SCAN then relaxed its atoms and its period. A real interface has many local structures, and this is only one.", "method": "Plane-wave PAW DFT in our DFT code, with waves that fade out about a cutoff of 510 eV and end at 561, the one k-point (¼, ¼, ¼) and 0.01 eV of Gaussian smearing. The meta-GGA r²SCAN and the screened hybrid HSE06 each relaxed all the atoms, at a fixed lattice. The learned potential PET-MAD, which knows no charge, relaxed 12 starts of the bare defect and 100 with the passivant, and proposed their forms. Rough neutral single points, and then the relaxed states' orbitals, suggested which charges could be stable with the Fermi level between about -1.0 and 5.3 eV on HSE06's scale below. No charge past ±4 was tried, nor past ±2 in a cell that differs from the clean one only by an O atom or an added H. r²SCAN relaxed the likeliest forms, and any that were built by rule, with the charge +1, 0 or −1 when bare and +4, +3, +2, +1, 0 or −1 with the passivant. In each charge that the passivated one held, it also relaxed any new form among the lowest two that another learned potential found from those forms and 32 or more distortions. For the passivated defect that search had two rounds, whose starts and forms are counted together, repeats included. The second had more and other distortions, and handed up to twice as many forms to r²SCAN. HSE06 relaxed the lowest of them, and further starts. Each charge's lowest state was then solved again with a free spin and a search for lower electronic states. A charge counts only if it stays at the defect, and its periodic images are removed by this study's own solution of Komsa and Pasquarello's model for layered dielectrics. The single points are only of the charges that HSE06 holds. So small a cell can't show a shallow level. A layer's band edges are calculated apart, in the same functional on a k-mesh, and lined up by the potential at its inner atoms. They are the bulk material's, and lack a thin layer's confinement, though a monolayer's are those of the lone sheet. A crystal's have r²SCAN's shift from spin–orbit coupling, which nothing else has, and a glass's lie in the tails of its bands. No energy has vibrations or temperature.", "known_errors": "Against 10 measured activation energies of H₂'s reaction with dangling bonds and of the H's loss, with zero-point terms, HSE06 was 0.35 eV off on average (16% of their size). That missed our marks, but beat predicting no change between like cases. The others' mean misses were: HISS 0.36 eV (17%), r²SCAN 0.39 eV (18%). At the Si and Ge of a channel, its barriers counted from H₂ in the gas were on average 0.33 eV too low (21%), and its energies to free an H atom 0.48 eV too high (18%). Some of the measured barriers count from H₂ dissolved in the oxide, which could move that first error by 0.1 eV (6%) either way. Those are all in Si, SiGe, SiC or SiO₂, and no other material's, passivant's or step's energy was checked. r²SCAN's anharmonic X–H stretches were on average 2.6% from 12 measured ones, some of them on free surfaces. That failed our check, as it did no better between like cases than predicting no change. Against 10 measured levels of dangling bonds at Si and SiC under SiO₂, HSE06 was 0.58 eV off on average (28% of the gap). That failed our check, as it did no better between like cases than predicting no change. On Si its +1/0 levels were on average 0.31 eV too low (28%), and its 0/−1 levels 0.13 eV too high (12%). On SiC those of a C adatom over a second-layer C, which may not be the measured centre, were 2.01 eV too high (62%). On the hollow site, which was tried afterwards, its +1/0 level was 0.43 eV too low (13%), and its 0/−1 level 0.92 eV too high (28%). Against 46 measured levels of main-group defects in bulk crystals, placed in the middle of such stacks' channels, HSE06 gave a value for 43, and was 0.13 eV off on average (7% of the gap). That missed our marks, but beat predicting no change between like cases. Against 24 measured levels of transition metals placed likewise, HSE06 was 0.18 eV off on average (13% of the gap). That passed our check. Against 9 measured levels in insulators, which are less surely assigned, HSE06 gave a value for 7, and was 0.54 eV off on average (8% of the insulator's calculated gap), mostly too low. That missed our marks, but beat predicting no change between like cases. Against 36 measured valence offsets at insulators, HSE06 was 0.73 eV off on average (36% of their size), mostly too low. That missed our marks, but beat predicting no change between like cases. HSE06's isotropic hyperfine couplings were a median of 22% from 9 measured ones. That missed our marks, but beat predicting no change between like cases. This stack's HSE06 barrier for holes from Al₀.₂₅Ga₀.₇₅N into amorphous SiO₂, at its (0001) face, is 2.27 eV (70%) under one laboratory's measurement. A 4×4 k-mesh moved r²SCAN's formation energies of seven defects by up to 0.03 eV (about 1%) in a stack on Si that is 12 Å wide, and a Si vacancy's by 0.18 eV (about 5%) in one of 11 Å. The search for forms had one round unless the method says two, and it can miss a lower one, above all in a glass. After one round, a harder search put some charge over 0.1 eV lower in r²SCAN in 18 of 70 random defects, by 0.55 eV on average (19% of those formation energies) and up to 1.3. After two, a third round did so in 8 of 50 others, by 0.47 eV on average (23% of those formation energies) and up to 1.0. A state with fewer than two unpaired electrons had our DFT code's light search for lower electronic states, and its standard one lowered none of 180 such states. In 139 defects, VASP's r²SCAN levels on the same structures differed by 0.02 eV on average (0.8% of the first layer's HSE06 gap). In 73 cases drawn at random, a wider search from another seed found a passivated form over 0.1 eV lower in r²SCAN for 21, by up to 3.44 eV (74% of its binding energy). In 69 cases, VASP's r²SCAN binding energy on the same structures differed by 0.03 eV on average (0.5%).", "notes": ["The stack was built round an H atom at this site, so a larger passivant may have less room than one that was there as the insulator grew.", "In each charge the search preferred forms in which the passivant stays as a cap on that atom. One with other bonds can be lower.", "In HSE06 the passivant isn't only a cap, as it also bonds to other atoms: in charge +2, N122 and Al136; in charge +1, Al136; in charge 0, Ga137. Such a charge's energies aren't those of one bond.", "In HSE06's charge +2 the group has come apart, as H268 has left it.", "In HSE06's charge +1 the group has come apart, as H268 has left it.", "Where a charge has rebonded, that goes into its binding and reaction energies too.", "Bare: At a level outside the gap of Al₀.₂₅Ga₀.₇₅N, one of the two charges would in time give its carrier to those bands. It stays at the defect here, since this thin cell's gap is wider or its own atoms hold it.", "With the passivant: In HSE06's charge +2 and +1 every held start rebonded, so that the defect left the site at which it was made, or spread into the glass. A level to a charge that stayed includes that rearrangement, which needn't be undone when the carrier returns.", "With the passivant: In r²SCAN charge 0 lies 0.44 eV lower, by its relaxation alone, once the defect has moved to a site nearby, which isn't counted here.", "With the passivant: The defect may have further levels in its own layer's wider gap, since a charge whose orbital lies in the bands of Al₀.₂₅Ga₀.₇₅N can't be kept on it here.", "With the passivant: In charge +1 it lies 0.5 Å into the amorphous SiO₂ from interface 1, the metal face, (0001), of Al₀.₂₅Ga₀.₇₅N under SiO₂.", "With the passivant: In charge 0 it lies 0.5 Å into the amorphous SiO₂ from interface 1, the metal face, (0001), of Al₀.₂₅Ga₀.₇₅N under SiO₂."], "conventions": "Edges, levels and orbitals count from each functional's own valence edge of Al₀.₂₅Ga₀.₇₅N, where that layer comes nearest to the bare defect. A built-in field makes that edge vary with depth, which moves any energy that changes the charge. A binding energy is what it takes to remove the passivant, and a reaction energy is negative where passivation gives energy off. A solid element has its r²SCAN structure, a dense k-mesh, and no spin unless it's Cr, Mn, Fe, Co or Ni. An energy at an edge or at mid-gap has the Fermi level there in Al₀.₂₅Ga₀.₇₅N, and each defect in its lowest held charge. Atoms keep their numbers in the clean stack, added ones follow those, and z runs across the layers. Each near atom is at its periodic image nearest the defect, so a bond may cross the cell's edge. An IAO charge is an atom's charge in our DFT code's intrinsic atomic orbitals.", "band_edges_eV": {"HSE06": {"Al₀.₂₅Ga₀.₇₅N": {"valence": 0.0, "conduction": 3.72}, "amorphous SiO₂": {"valence": -0.98, "conduction": 6.49}}, "HISS": {"Al₀.₂₅Ga₀.₇₅N": {"valence": 0.0, "conduction": 4.6}, "amorphous SiO₂": {"valence": -1.25, "conduction": 7.29}}, "TASK": {"Al₀.₂₅Ga₀.₇₅N": {"valence": 0.0, "conduction": 3.68}, "amorphous SiO₂": {"valence": -0.89, "conduction": 7.61}}, "r²SCAN": {"Al₀.₂₅Ga₀.₇₅N": {"valence": 0.0, "conduction": 2.9}, "amorphous SiO₂": {"valence": -0.73, "conduction": 5.63}}, "G₀W₀ from HSE06, in the bulk crystal, on HSE06's scale, with no like correction to the defect's levels": {"known_error": "G₀W₀'s edges aren't shown to be better than the hybrids'. It has no vertex terms or vibrations, its gap of Si is 1.41 eV, or 26% over the 1.12 measured at room temperature, and a start from r²SCAN made seven crystals' gaps 6 to 15% narrower.", "Al₀.₂₅Ga₀.₇₅N": {"valence": -0.83, "conduction": 3.65}}}, "binding_energy_eV": {"against a free SH radical": {"with both in charge +1": {"HSE06": 0.84, "HISS": 0.82, "r²SCAN": 1.11}, "with both in charge 0": {"HSE06": 2.55, "HISS": 2.76, "r²SCAN": 2.63}, "at mid-gap": {"HSE06": 1.33, "HISS": 1.48, "r²SCAN": 1.71}, "at the conduction edge": {"HSE06": 2.55, "HISS": 2.41, "r²SCAN": 2.63}}}, "reaction_energy_at_mid-gap_eV": {"exchanging atoms with orthorhombic S₈ and H₂ molecules": {"HSE06": 0.01, "HISS": -0.25, "r²SCAN": -0.26}, "from H₂S, giving off 1/2 H₂": {"HSE06": 0.44, "HISS": 0.25, "r²SCAN": 0.02}}, "effect on the gap of Al₀.₂₅Ga₀.₇₅N": {"bare, it has a deep level in the gap; with the passivant, it has a deep level in the gap, with a charge that has rebonded": ["HSE06", "HISS", "TASK", "r²SCAN"]}, "lowest_held_charges_as_the_Fermi_level_rises_through_that_gap": {"bare": {"HSE06": ["+1", "0"], "HISS": ["+1", "0", "−1"], "TASK": ["+1", "0", "−1"], "r²SCAN": ["+1", "0"]}, "passivated": {"HSE06": ["+2", "+1", "0"], "HISS": ["+2", "+1", "0"], "TASK": ["+2", "+1", "0"], "r²SCAN": ["+2", "+1", "0"]}}, "charge_transition_levels_eV": {"bare": {"+1/0": {"HSE06": 3.08, "HISS": 3.58, "TASK": 2.51, "r²SCAN": 2.38}, "0/−1": {"HSE06": 3.74, "HISS": 4.25, "TASK": 3.61, "r²SCAN": 3.13}}, "passivated": {"+2/+1": {"HSE06": 1.09, "HISS": 1.49, "TASK": 0.42, "r²SCAN": 0.41}, "+1/0": {"HSE06": 1.36, "HISS": 1.64, "TASK": 1.03, "r²SCAN": 0.85}}}, "agreement_of_the_functionals": {"spread_of_the_binding_energy_at_mid-gap": "0.38 eV, or 29% of HSE06's binding energy", "all_give_the_reaction_with_the_elements_one_sign": false}, "bare_at_mid-gap_in_HSE06": [{"charge": "+1", "net_spin_moment_mu_B": 0, "atoms": [{"atom": "Ga138", "bonds_angstrom": {"N124": 1.867, "N122": 1.872, "N125": 1.883}, "bond_angles_degrees": [115.2, 116.6, 122.3], "iao_charge": 0.97, "iao_charge_in_the_clean_stack": 0.67}], "largest_move_of_a_host_atom_angstrom": {"within 5 Å": 0.44, "beyond": 0.12}, "localised_orbitals": [{"eV": 4.34, "spin": "both", "filling": 0.0, "share_on_the_near_atoms": 0.5, "largest_shares": {"Ga138": 0.22, "N124": 0.05, "N122": 0.05, "N125": 0.04}}], "included_correction_for_periodic_images_eV": 0.12}], "passivated_in_HSE06": [{"charge": "+2", "net_spin_moment_mu_B": 0, "atoms": [{"atom": "S267", "bonds_angstrom": {"N122": 1.92, "Ga138": 2.223, "Al136": 2.434}, "bond_angles_degrees": [53.5, 59.0, 98.2], "iao_charge": 0.05}, {"atom": "H268", "bonds_angstrom": {"O152": 0.976}, "iao_charge": 0.4}, {"atom": "Ga138", "bonds_angstrom": {"N124": 1.86, "N125": 1.874, "N122": 2.057, "S267": 2.223}, "bond_angles_degrees": [53.1, 108.4, 114.8, 117.3, 118.6, 128.0], "iao_charge": 0.82, "iao_charge_in_the_clean_stack": 0.67}, {"atom": "Ga107", "bonds_angstrom": {"N91": 1.884, "N93": 1.909, "N103": 1.91}, "bond_angles_degrees": [114.9, 115.0, 116.8], "iao_charge": 0.89, "iao_charge_in_the_clean_stack": 0.85}, {"atom": "N122", "bonds_angstrom": {"S267": 1.92, "Ga148": 1.954, "Al136": 2.012, "Ga138": 2.057}, "bond_angles_degrees": [67.9, 76.5, 106.1, 113.5, 120.0, 122.1], "iao_charge": -0.79, "iao_charge_in_the_clean_stack": -0.91}, {"atom": "Ga150", "bonds_angstrom": {"N129": 1.912, "N135": 1.915, "N134": 1.937, "O153": 2.234}, "bond_angles_degrees": [76.1, 92.1, 109.9, 112.5, 116.7, 146.1], "iao_charge": 0.96, "iao_charge_in_the_clean_stack": 0.94}, {"atom": "O243", "bonds_angstrom": {"Si185": 1.623, "Si204": 1.651}, "bond_angles_degrees": [142.9], "iao_charge": -0.9, "iao_charge_in_the_clean_stack": -0.83}], "new_bonds_angstrom": {"N122–S267": 1.92, "Al136–S267": 2.43, "Ga138–S267": 2.22, "Ga150–O153": 2.23, "O152–H268": 0.98}, "broken_bonds_angstrom": {"Ga107–N122": 2.44, "Ga150–O243": 3.01}, "largest_move_of_a_host_atom_angstrom": {"within 5 Å": 0.77, "beyond": 0.69}, "localised_orbitals": [{"eV": 2.98, "spin": "both", "filling": 0.0, "share_on_the_near_atoms": 0.65, "largest_shares": {"S267": 0.28, "N122": 0.18, "Ga107": 0.11}}], "included_correction_for_periodic_images_eV": 0.45}, {"charge": "+1", "net_spin_moment_mu_B": 1, "atoms": [{"atom": "S267", "bonds_angstrom": {"Ga138": 2.282, "Al136": 2.411}, "bond_angles_degrees": [89.1], "iao_charge": -0.14}, {"atom": "H268", "bonds_angstrom": {"O152": 0.976}, "iao_charge": 0.4}, {"atom": "Ga138", "bonds_angstrom": {"N124": 1.906, "N125": 1.93, "N122": 1.967, "S267": 2.282}, "bond_angles_degrees": [74.2, 101.8, 110.5, 113.8, 114.9, 137.1], "iao_charge": 0.78, "iao_charge_in_the_clean_stack": 0.67}, {"atom": "Ga150", "bonds_angstrom": {"N129": 1.913, "N135": 1.921, "N134": 1.959, "O153": 2.133}, "bond_angles_degrees": [77.6, 93.7, 109.5, 110.7, 118.0, 145.4], "iao_charge": 0.95, "iao_charge_in_the_clean_stack": 0.94}, {"atom": "O243", "bonds_angstrom": {"Si185": 1.624, "Si204": 1.649}, "bond_angles_degrees": [143.3], "iao_charge": -0.9, "iao_charge_in_the_clean_stack": -0.83}], "new_bonds_angstrom": {"Al136–S267": 2.41, "Ga138–S267": 2.28, "Ga150–O153": 2.13, "O152–H268": 0.98}, "broken_bonds_angstrom": {"Ga150–O243": 3.09}, "largest_move_of_a_host_atom_angstrom": {"within 5 Å": 0.84, "beyond": 0.77}, "hirshfeld_spins": {"S267": 0.56, "N122": 0.23}, "hyperfine_couplings_MHz": [{"atom": "S267", "isotope": "S-33", "isotropic": 10.8, "principal_values": [-55.5, -54.4, 142.3]}, {"atom": "Ga138", "isotope": "Ga-69", "isotropic": -117.6, "principal_values": [-126.9, -123.2, -102.9]}, {"atom": "Ga107", "isotope": "Ga-69", "isotropic": 69.1, "principal_values": [51.4, 51.5, 104.5]}, {"atom": "N122", "isotope": "N-14", "isotropic": 54.1, "principal_values": [41.2, 41.4, 79.8]}], "localised_orbitals": [{"eV": -0.6, "spin": "down", "filling": 1.0, "share_on_the_near_atoms": 0.59, "largest_shares": {"S267": 0.37}}, {"eV": -0.32, "spin": "up", "filling": 1.0, "share_on_the_near_atoms": 0.78, "largest_shares": {"S267": 0.37, "N122": 0.22, "O266": 0.06}}, {"eV": 1.9, "spin": "down", "filling": 0.0, "share_on_the_near_atoms": 0.91, "largest_shares": {"S267": 0.5, "N122": 0.2}}], "included_correction_for_periodic_images_eV": 0.13}, {"charge": "0", "net_spin_moment_mu_B": 0, "atoms": [{"atom": "S267", "bonds_angstrom": {"H268": 1.359, "Ga137": 2.299, "Ga138": 2.445}, "bond_angles_degrees": [75.9, 102.4, 105.1], "iao_charge": -0.09}, {"atom": "H268", "bonds_angstrom": {"S267": 1.359}, "iao_charge": 0.15}, {"atom": "Ga138", "bonds_angstrom": {"N124": 1.932, "N122": 1.935, "N125": 2.006, "S267": 2.445}, "bond_angles_degrees": [84.1, 96.7, 106.5, 110.4, 114.9, 142.1], "iao_charge": 0.83, "iao_charge_in_the_clean_stack": 0.67}, {"atom": "Ga137", "bonds_angstrom": {"N132": 1.944, "N124": 1.952, "N121": 1.976, "S267": 2.299}, "bond_angles_degrees": [87.7, 97.9, 106.1, 111.1, 112.7, 139.8], "iao_charge": 0.8, "iao_charge_in_the_clean_stack": 0.98}, {"atom": "O151", "bonds_angstrom": {"Si191": 1.598, "Ga140": 1.818}, "bond_angles_degrees": [146.7], "iao_charge": -0.89, "iao_charge_in_the_clean_stack": -0.82}, {"atom": "Ga142", "bonds_angstrom": {"N121": 1.879, "N135": 1.883, "N126": 1.906}, "bond_angles_degrees": [113.8, 116.4, 118.8], "iao_charge": 0.99, "iao_charge_in_the_clean_stack": 0.99}, {"atom": "O154", "bonds_angstrom": {"Si178": 1.632, "Al144": 1.779}, "bond_angles_degrees": [141.8], "iao_charge": -0.93, "iao_charge_in_the_clean_stack": -0.86}], "new_bonds_angstrom": {"Ga137–S267": 2.3, "Ga138–S267": 2.45, "S267–H268": 1.36}, "broken_bonds_angstrom": {"Ga137–O151": 2.96, "Ga142–O154": 2.92}, "largest_move_of_a_host_atom_angstrom": {"within 5 Å": 0.7, "beyond": 0.87}, "localised_orbitals": [{"eV": 0.12, "spin": "both", "filling": 1.0, "share_on_the_near_atoms": 0.85, "largest_shares": {"S267": 0.4, "N124": 0.09, "O266": 0.08}}], "included_correction_for_periodic_images_eV": 0.0, "near_atoms_angstrom": {"S267": [0.46, -0.4, 0.56], "H268": [-0.81, -0.87, 0.68], "Ga138": [0.35, 1.26, -1.24], "Ga137": [1.23, -1.52, -1.29], "N122": [-1.43, 0.82, -1.84], "Al136": [-1.89, -0.97, -1.36], "N124": [1.77, 0.21, -2.02], "O153": [-2.23, -1.66, 0.23], "N121": [-0.52, -2.13, -1.98], "O226": [-0.9, 0.83, 2.87], "O151": [3.11, -0.03, 0.43], "O266": [1.86, 0.65, 2.67], "N125": [0.78, 3.18, -1.64], "Ga148": [-2.67, 2.22, -1.28], "Ga140": [3.49, 0.65, -1.21], "Si191": [3.25, 0.14, 2.02], "Si185": [-3.56, -1.37, 1.14], "O228": [-2.98, -0.91, 2.58], "Ga107": [-1.38, 0.93, -3.8], "N132": [2.51, -2.91, -1.76], "Al109": [1.75, 0.2, -3.86], "Ga142": [-0.92, -3.91, -1.54], "N93": [0.42, 1.45, -4.38], "O154": [1.11, -4.53, 0.46], "Ga110": [0.87, 3.2, -3.71], "Al144": [1.99, -4.63, -1.08], "Si178": [1.34, -4.56, 2.08], "N135": [-2.73, -4.38, -1.83], "N126": [0.37, -5.27, -1.91]}}], "hydrogen's_vibrations_in_r²SCAN": {"charge": "0", "stretches_with_only_that_bond's_atoms_moving_per_cm": [{"bond": "S267–H268", "length_angstrom": 1.361, "with_H": {"harmonic": 2412, "anharmonic_fundamental": 2228}, "with_D": {"harmonic": 1732, "anharmonic_fundamental": 1639}}]}, "higher_forms_with_the_passivant": {"charge +2": {"r²SCAN": [{"eV_higher": 0.64, "net_spin_moment_mu_B": 0, "new_bonds_angstrom": {"O153–S267": 1.75, "S267–H268": 1.35}, "broken_bonds_angstrom": {"Ga150–O243": 2.77}}]}, "charge +1": {"r²SCAN": [{"eV_higher": 0.22, "net_spin_moment_mu_B": 1, "new_bonds_angstrom": {"Ga137–S267": 2.37, "Ga138–S267": 2.39, "O153–H268": 0.97}, "broken_bonds_angstrom": {"Ga137–O151": 2.68, "Ga150–O243": 3.09}}, {"eV_higher": 0.83, "net_spin_moment_mu_B": 1, "new_bonds_angstrom": {"Al136–S267": 2.44, "Ga137–S267": 2.64, "Ga138–S267": 2.31, "Ga150–O153": 2.18, "O226–H268": 1.04}, "broken_bonds_angstrom": {"Ga137–O151": 2.59, "Ga150–O243": 3.15}}]}, "charge 0": {"HSE06": [{"eV_higher": 0.2, "net_spin_moment_mu_B": 0, "new_bonds_angstrom": {"Al136–S267": 2.39, "Ga138–S267": 2.35, "Ga150–O153": 2.06, "S267–H268": 1.36}, "broken_bonds_angstrom": {"Ga137–O151": 2.64, "Ga150–O243": 3.12}}], "r²SCAN": [{"eV_higher": 0.14, "net_spin_moment_mu_B": 0, "new_bonds_angstrom": {"Al136–S267": 2.39, "Ga138–S267": 2.35, "Ga150–O153": 2.07, "S267–H268": 1.37}, "broken_bonds_angstrom": {"Ga137–O151": 2.59, "Ga150–O243": 3.14}}]}}, "charges_tried_and_not_held_with_the_passivant": {"HSE06": {"−1": "the charge or a change of bonds went elsewhere in the stack"}, "r²SCAN": {"+4": "a hole lay in the stack's own filled states, wholly or in part", "+3": "the charge or a change of bonds went elsewhere in the stack", "−1": "the charge or a change of bonds went elsewhere in the stack"}}, "run_times": ["r²SCAN relaxation in our DFT code, 6 runs (265 to 266 atoms): 43 to 801 s each on 16 vCPUs (AMD EPYC, Intel Xeon).", "search of the defect's forms with the learned potential PET-MAD, 3 runs (265 to 267 atoms): 134 to 465 s each on 16 vCPUs (AMD EPYC, Intel Xeon).", "r²SCAN single point with a search for lower states in our DFT code, 4 runs (265 to 266 atoms): 146 to 211 s each on 16 vCPUs (AMD EPYC, Intel Xeon).", "r²SCAN rough single points on the proposed forms in our DFT code, 7 runs (265 to 267 atoms): 72 to 276 s each on 16 vCPUs (AMD EPYC, AMD EPYC 9755, Intel Xeon).", "HSE06 relaxation in our DFT code, 6 runs (266 to 267 atoms): 18 to 56 s each on one H100.", "HSE06 single point with a search for lower states in our DFT code (266 atoms): 35 s on one H200.", "HSE06 relaxation in our DFT code, 3 runs (265 atoms): 21 to 32 s each on one H200.", "HSE06 single point with a search for lower states in our DFT code, 3 runs (265 atoms): 672 to 904 s each on 32 vCPUs (AMD EPYC, Intel Xeon).", "HISS single point with a search for lower states in our DFT code, 3 runs (265 atoms): 49 to 75 s each on one H200.", "HISS single point with a search for lower states in our DFT code, 4 runs (266 to 267 atoms): 53 to 73 s each on one H100.", "TASK single point with a search for lower states in our DFT code, 4 runs (265 to 266 atoms): 122 to 283 s each on 16 vCPUs (AMD EPYC, Intel Xeon).", "r²SCAN relaxation in our DFT code, 44 runs (266 to 267 atoms): 13 to 63 s each on one H100.", "relaxations with a learned potential, and not DFT, 6 runs (267 atoms): 8 to 22 s each on one shared H100.", "r²SCAN single point with a search for lower states in our DFT code, 3 runs (267 atoms): 13 to 21 s each on one H100.", "HSE06 single point with a search for lower states in our DFT code, 3 runs (267 atoms): 40 to 44 s each on one H100.", "TASK single point with a search for lower states in our DFT code, 3 runs (267 atoms): 15 to 18 s each on one H100.", "r²SCAN displacements of hydrogen in our DFT code (267 atoms): 429 s on 16 vCPUs (AMD EPYC 9755)."]}